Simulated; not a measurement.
{"formula": "MgCl2", "space_group": "P-3m1", "property": "Seebeck coefficient against doping and temperature", "of": {"carriers": "electrons"}, "method": {"name": "Boltzmann equation at a constant relaxation time, on HSE06's bands with spin–orbit coupling, as our own script fitted them to its levels and r²SCAN's", "program": "The DFT code and BoltzTraP2 26.3.1", "known_error": "In our only tests with gaps over 1 eV in r²SCAN, on three oxides and TiCoSb, whose gaps reach 2.2 eV, it fell short of all 14 measured coefficients, typically by a third."}, "notes": ["BoltzTraP2 interpolated the bands from 115 k-points that symmetry leaves distinct, and misses further points near the edges by about 1 meV.", "Each mass is that of one parabolic band with as many electrons and the same conductivity or Seebeck coefficient.", "The values without an axis are for grains of all orientations side by side.", "While one sign of carrier conducts, the coefficient depends on how the relaxation time changes with energy, and not on its length. The second set of values has scattering in proportion to the density of states, which in doped crystals missed measurements by more, nearly always falling short, and sometimes had the wrong sign.", "The highest power factor is sought among the dopings of 10¹⁷ to 10²¹ per cm³ that give the coefficient the carriers' own sign, and leave the Fermi level within 0.5 eV of the gap.", "Doping only moves the Fermi level in the static crystal's bands, which is crude at 10²¹ per cm³. Phonon drag and polarons are left out, and whether the crystal can be so doped or so heated isn't calculated.", "The remaining notes are on the crystal's structure and ground state.", "The gap of a halide in r²SCAN+rVV10 is typically 25 to 35% too narrow, by our tests."], "caution": "Some of these results are doubtful; see the notes after them.", "structure": {"cell": {"a": 3.622, "c": 5.83}, "sites": [["Mg", "1a", 0, 0, 0], ["Cl", "2d", "1/3", "2/3", 0.2347]], "relaxed_in": "r²SCAN+rVV10", "starting_structure": "a measured one from the Crystallography Open Database"}, "values": {"net_doping_per_cm3": [1e+18, 1e+19, 1e+20, 1e+21], "seebeck_coefficient_microvolt_per_K": {"300 K": [-367, -180, -52, null], "600 K": [-457, -263, -99, null], "900 K": [-510, -314, -137, null]}, "seebeck_coefficient_with_scattering_by_density_of_states_microvolt_per_K": {"300 K": [-318, -140, -32, null], "600 K": [-408, -217, -66, null], "900 K": [-460, -265, -96, null]}, "seebeck_coefficient_by_axis_microvolt_per_K": {"a": {"300 K": [-367, -180, -53, null], "600 K": [-457, -263, -100, null], "900 K": [-511, -315, -138, null]}, "c": {"300 K": [-367, -180, -52, null], "600 K": [-456, -262, -98, null], "900 K": [-509, -313, -135, null]}}, "conductivity_over_relaxation_time_1e18_per_ohm_m_s": {"300 K": [0.075, 0.74, 7.0, null], "600 K": [0.073, 0.72, 6.9, null], "900 K": [0.071, 0.7, 6.8, null]}, "conductivity_over_relaxation_time_by_axis_1e18_per_ohm_m_s": {"a": {"300 K": [0.081, 0.8, 7.6, null], "600 K": [0.079, 0.78, 7.5, null], "900 K": [0.076, 0.76, 7.3, null]}, "c": {"300 K": [0.063, 0.62, 5.8, null], "600 K": [0.061, 0.61, 5.7, null], "900 K": [0.059, 0.59, 5.6, null]}}, "fermi_level_above_the_conduction_band_bottom_eV": {"300 K": [-0.04, 0.03, 0.2, null], "600 K": [-0.14, -0.02, 0.19, null], "900 K": [-0.27, -0.08, 0.17, null]}, "conductivity_mass_in_electron_masses": {"300 K": [0.38, 0.38, 0.4, null], "600 K": [0.39, 0.39, 0.41, null], "900 K": [0.4, 0.4, 0.42, null]}, "seebeck_mass_in_electron_masses": {"300 K": [0.37, 0.37, 0.38, null], "600 K": [0.38, 0.38, 0.38, null], "900 K": [0.38, 0.38, 0.39, null]}, "highest_power_factor_over_relaxation_time_1e10_W_per_m_K2_s": {"300 K": 2.6, "600 K": 7.1, "900 K": 13}, "doping_at_that_power_factor_per_cm3": {"300 K": 2e+19, "600 K": 6e+19, "900 K": 1e+20}, "seebeck_coefficient_at_that_power_factor_microvolt_per_K": {"300 K": -129, "600 K": -131, "900 K": -135}, "gap_of_these_bands_eV": 6.94}, "ground_state": {"method": "r²SCAN+rVV10", "program": "dft", "energy_above_hull_meV_per_atom": 0, "magnetic_order": "none"}, "notes_on_the_results": {"notes": ["The bands are r²SCAN's, corrected by a fit to HSE06's own levels at 65 k-points. Near the edges the fit misses a point that is left out of it by about 1 meV, on average.", "The bands have a gap of 6.94 eV, against a gap of 6.40 eV in r²SCAN with spin–orbit coupling.", "Within 0.3 eV of their bottom, the conduction bands have minima at Γ (one valley).", "A null Seebeck coefficient at one doping is where the Fermi level would lie over 0.5 eV beyond the gap, which wasn't calculated."]}, "run_times": {"this_property": ["r²SCAN single point, 2 runs (3 atoms): 4 s (196 k-points) and 6 s (700 k-points) on 4 vCPUs.", "r²SCAN single point with band energies, 2 runs (3 atoms, 196 k-points): 5 s (bands at 3 k-points) and 7 s (bands at 117 k-points) on 4 vCPUs (AMD EPYC).", "r²SCAN+SOC single point with band energies, 4 runs (3 atoms, 196 k-points): from 7 s (bands at 17 k-points) to 15 s (bands at 54 k-points) on 4 vCPUs (Intel Xeon), summing to 44 s.", "Gaussian-process model of a hybrid's correction to the bands, 3 runs: 1 s each on 4 vCPUs (AMD EPYC), summing to 3 s.", "HSE06+SOC single point with band energies, 2 runs (3 atoms, 100 k-points, light settings): 32 s (bands at 20 k-points) and 34 s (bands at 28 k-points) on 16 vCPUs (Intel Xeon).", "BoltzTraP2, band interpolation and Boltzmann transport (3 atoms, 6 bands, 115 irreducible k-points): 10 s on 4 vCPUs (AMD EPYC).", "BoltzTraP2, band interpolation and search for valleys (3 atoms, 6 bands, 115 irreducible k-points): 4 s on 4 vCPUs (AMD EPYC).", "Together these used 23 vCPU-minutes."]}}